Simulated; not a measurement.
{"formula": "RbAuS3", "space_group": "C2/c", "property": "relaxed structure and formation energy", "method": {"name": "r²SCAN+rVV10", "program": "dft"}, "notes": ["The values with spin–orbit coupling rest on a further run, with no atom moved. All the others leave it out.", "The hull is built from a list of measured and predicted phases of these elements, in the same method. Most of those were relaxed by a learned potential and then loosely by DFT, which in a few left the potential's cell as it was.", "In our tests the cohesive energies of 22 transition metals missed by 0.4 eV per atom on average, and a compound carries its elements' errors in proportion.", "A label such as S1 counts that element's sites, in the structure's order.", "The formation energy is relative to bcc Rb, fcc Au and orthorhombic S₈.", "Our list of phases has no other structure of this formula, so none was compared.", "The gap in r²SCAN+rVV10 is typically 20 to 30% too narrow, by our tests."], "structure": {"cell": {"a": 6.262, "b": 12.578, "c": 7.169, "beta": 108.4}, "sites": [["Rb", "4e", 0, 0.1473, 0.25], ["Au", "4e", 0, 0.4217, 0.25], ["S", "4e", 0, 0.8104, 0.25], ["S", "8f", 0.2474, 0.4101, 0.0734]], "relaxed_in": "r²SCAN+rVV10", "before_relaxation": {"source": "a calculated one, made by putting other elements into a structure from the Materials Project or the Crystallography Open Database and relaxing it with the learned potential PET-OMat", "space_group": "C2/c", "cell": {"a": 6.505, "b": 13.632, "c": 7.365, "beta": 108.07}, "sites": [["Rb", "4e", 0, 0.1365, 0.25], ["Au", "4e", 0, 0.4104, 0.25], ["S", "4e", 0, 0.8181, 0.25], ["S", "8f", 0.2491, 0.4081, 0.0854]]}}, "values": {"formation_energy_eV_per_atom": -0.528, "energy_above_hull_meV_per_atom": 34, "cohesive_energy_eV_per_atom": 3.3, "band_gap_eV": 2.08, "gap_is_direct": false, "least_direct_gap_eV": 2.25, "density_g_per_cm3": 4.69, "volume_Å3_per_atom": 26.79, "magnetic_order": "none", "formation_energy_with_spin_orbit_eV_per_atom": -0.522, "band_gap_with_spin_orbit_eV": 2.08, "least_direct_gap_with_spin_orbit_eV": 2.21, "dimensions_of_bonding": 3, "is_polar": false, "nearest_neighbours_Å": {"S–S": 2.1, "Au–S": 2.29, "Rb–S": 3.27}, "neighbours": {"Rb": "8 S at 3.27 to 3.74 Å and 1 Au at 3.45 Å [2 more S at 4.02 Å]", "Au": "4 S (2 at 2.29 and 2 at 3.16 Å, the nearest two 173° apart) [AuS₄, with angles of 84, 96, 101 and 173°; 2 more S at 3.43 Å]", "S1": "2 S at 2.10 Å (107° apart) and 4 Rb (2 at 3.62 and 2 at 3.74 Å)", "S2": "1 S at 2.10 Å, 2 Au at 2.29 and 3.16 Å and 2 Rb at 3.27 and 3.43 Å"}, "lowest_mixture_of_other_formulas": [{"formula": "RbAuS2", "space_group": "P4/mbm", "share_of_atoms": 0.533, "formation_energy_eV_per_atom": -0.698, "structure_is_from": "OQMD"}, {"formula": "RbAuS5", "space_group": "Ibam", "share_of_atoms": 0.467, "formation_energy_eV_per_atom": -0.408, "structure_is_by_analogy": true}], "energy_above_that_mixture_meV_per_atom": 34}, "notes_on_the_results": {"notes": ["DFT reaches this structure both by itself and after a learned potential has taken the relaxation's first steps. No distortion of lower symmetry was looked for, except any that an order of spins or orbitals brings, so the crystal may be unstable against one.", "Through its 4 S, Au shares edges with 2 Au. That count leaves out Rb.", "No moments survive from a start with parallel spins.", "The band gap is indirect, from a point near k = (0.22, 1, 0.19) to the zone-boundary point k = (0, 1, 0). The least direct gap lies at a point near k = (0.4, 1, −0.41). Here k is in the reciprocal axes of the conventional cell."], "on_the_method": {"known_error": "On compounds with a large volume per atom in our tests, it missed measured formation enthalpies by 0.06 eV per atom and volumes by 1.7% on average. Its competing phases and elements may have used any of our builds. Put on one zero, their energies agreed within 0.13 meV per atom in nine of ten, but about one magnetic run in fifty ended in another state."}}, "run_times": {"relaxation_and_ground_state": ["The learned potential PET-MAD, first guess at the structure, which DFT may not use (10 atoms): 13 s on 4 vCPUs (Intel Xeon).", "r²SCAN+rVV10 single point, 4 runs (10 atoms): from 6 s (24 k-points) to 21 s (180 k-points) on 4 vCPUs (Intel Xeon), summing to 56 s.", "r²SCAN+rVV10 relaxation, 4 runs (10 atoms): from 6 s (24 k-points, 2 steps) to 14 s (36 k-points, 8 steps) on 4 vCPUs, summing to 40 s.", "r²SCAN+rVV10 single point with band energies, 3 runs (10 atoms, 36 k-points): from 8 s (bands at 52 k-points) to 20 s (bands at 98 k-points) on 4 vCPUs (Intel Xeon), summing to 36 s.", "r²SCAN+rVV10+SOC single point with band energies (10 atoms, 24 k-points, bands at 12 k-points): 26 s on 4 vCPUs (Intel Xeon Platinum 8488C).", "Together these used 11 vCPU-minutes."]}}